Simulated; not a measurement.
{"formula": "MgIn8Ga2", "space_group": "Cmmm", "property": "plasma frequency and Fermi velocity", "method": {"name": "r²SCAN", "program": "The DFT code and BoltzTraP2 26.3.1", "known_error": "In our tests on 28 metals, its plasma frequencies missed the measured ones by 13% in the median and were mostly too high, most of all in the magnets Fe and FeSn, at 1.7 and 2.6 times the measured."}, "notes": ["BoltzTraP2 interpolated the bands from 12960 irreducible k-points. The sums over the Fermi surface are at 300 K, without spin–orbit coupling. The plasma frequency is Drude's, unscreened. All electrons are taken to have one mean free path λ, which isn't calculated. Correlations that make electrons heavier are left out."], "structure": {"cell": {"a": 9.538, "b": 13.24, "c": 4.323}, "sites": [["Mg", "2a", 0, 0, 0], ["In", "4g", 0.3292, 0, 0], ["In", "4i", 0, 0.2461, 0], ["In", "8q", 0.1841, 0.1392, 0.5], ["Ga", "4j", 0, 0.3897, 0.5]], "relaxed_in": "r²SCAN", "starting_structure": "a calculated one from the Alexandria database"}, "values": {"plasma_frequency_eV": 7.3, "rms_fermi_velocity_1e5_m_per_s": 11.2, "resistivity_times_mean_free_path_1e-16_ohm_m2": 10.8, "lowest_plasma_frequency_eV": 6.9, "highest_plasma_frequency_eV": 7.94, "resistivity_times_mean_free_path_along_best_axis_1e-16_ohm_m2": 9.39, "resistivity_times_mean_free_path_along_worst_axis_1e-16_ohm_m2": 12.2}, "ground_state": {"method": "r²SCAN", "program": "dft", "energy_above_hull_meV_per_atom": 89, "magnetic_order": "none"}, "notes_on_the_results": {"notes": ["The plasma frequency is 7.94 eV along c, 7.01 along a and 6.90 along b, with a root mean square of 7.30. On their own k-mesh, these sums have 0.40 states per eV and atom at the Fermi level.", "The resistivity times λ is 9.39 × 10⁻¹⁶ Ω m² along c, 11.4 along a and 12.2 along b, with a harmonic mean of 10.8."]}, "run_times": {"this_property": ["r²SCAN single point with band energies, 22 runs (11 atoms, 168 k-points): from 10 s (bands at 58 k-points) to 97 s (bands at 2,090 k-points) on 16 vCPUs, summing to 16 min.", "BoltzTraP2, band interpolation and Boltzmann transport, 5 runs (11 atoms, 9 bands): from 11 s (58 irreducible k-points) to 40 s (2,300 irreducible k-points) on 4 vCPUs (Intel Xeon), summing to 1.7 min.", "BoltzTraP2, band interpolation and Boltzmann transport, 2 runs (11 atoms, 9 bands): 2.4 min (6,272 irreducible k-points) and 13 min (12,960 irreducible k-points) on 32 vCPUs (AMD EPYC).", "Together these used 12 vCPU-hours."]}}